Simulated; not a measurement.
{"formula": "GaO", "space_group": "Imm2", "property": "surface energy and band edges", "of": {"face": "(1 1 0)", "termination": "O, with Ga at 0.29 Å beneath it as cut"}, "method": {"name": "r²SCAN on a slab, with HSE06 for the band edges that are marked so", "program": "dft", "known_error": "In our tests on ten faces, ionisation energies were on average 0.4 eV off in HSE06 and 0.8 in r²SCAN, and up to 1.1 and 1.7 too low (MgO), and seven faces' affinities 0.3 and 0.4 eV off on average, and up to 0.9 and 1.2; the surface energy is untested."}, "notes": ["The cut breaks 9.4 Ga–O (1.89 Å) bonds per nm², for the two new faces together.", "The slab is bare and stoichiometric. A learned potential (PET-OMat) chose its cut and starting positions, from which r²SCAN relaxed it, with its middle held. A reconstruction may have been missed.", "The remaining notes are on the crystal's structure and ground state.", "The crystal lies 37 meV per atom above another structure of this formula, one from our own calculations in space group Pbca.", "The gap in r²SCAN is typically 20 to 30% too narrow, by our tests."], "values": {"surface_energy_J_per_m2": 1.06, "ionisation_energy_eV": 5.75, "electron_affinity_eV": 3.66, "ionisation_energy_hse06_eV": 6.12, "electron_affinity_hse06_eV": 3.3, "gap_at_face_eV": 2.09, "tensile_surface_stress_averaged_over_directions_N_per_m": -0.3, "outer_atoms_move_out_from_slab_middle_A": {"O": -0.05}}, "structure": {"cell": {"a": 3.082, "b": 8.15, "c": 4.87}, "sites": [["Ga", "4d", 0, 0.1488, 0], ["O", "4d", 0, 0.2507, 0.3504]], "relaxed_in": "r²SCAN", "starting_structure": "a calculated one from the Alexandria database", "slab": {"atoms": 28, "thickness_A": 20.2, "surface_cell": {"a": 4.87, "b": 4.99, "gamma": 119.2}}}, "ground_state": {"method": "r²SCAN", "program": "dft", "energy_above_hull_meV_per_atom": 37, "magnetic_order": "none"}, "run_times": {"this_property": ["The learned potential PET-OMat, first guess at the structure, which DFT may not use (4 atoms): 11 s on 4 vCPUs (AMD EPYC).", "The learned potential PET-OMat, screening and relaxations of candidate slabs, 4 runs (at most 128 atoms): from 25 s (1 face) to 3.1 min (13 faces) on 16 vCPUs (AMD EPYC), summing to 5.3 min.", "r²SCAN relaxation in a fixed cell, 2 runs (cell with vacuum): 26 s (20 atoms, 16 k-points, 5 steps) and 95 s (48 atoms, 6 k-points, 6 steps) on 4 vCPUs (Intel Xeon).", "r²SCAN single point, 3 runs: from 7 s (4 atoms, 225 k-points) to 31 s (20 atoms, 25 k-points, cell with vacuum) on 4 vCPUs, summing to 63 s.", "r²SCAN single point (48 atoms, 20 k-points, cell with vacuum): 50 s on 16 vCPUs (Intel Xeon).", "r²SCAN relaxation in a fixed cell, 4 runs (cell with vacuum): from 16 s (28 atoms, 16 k-points, 5 steps) to 63 s (72 atoms, 12 k-points, 5 steps) on 16 vCPUs (AMD EPYC), summing to 2.4 min.", "r²SCAN relaxation in a fixed cell, 2 runs (cell with vacuum): 20 s (16 atoms, 24 k-points, 4 steps) and 1.8 min (32 atoms, 12 k-points, 12 steps) on 4 vCPUs (Intel Xeon 6975P-C).", "r²SCAN single point, 14 runs: from 8 s (8 atoms, 120 k-points) to 57 s (4 atoms, 3,168 k-points) on 4 vCPUs, summing to 5.1 min.", "r²SCAN single point, 10 runs: from 18 s (24 atoms, 49 k-points, cell with vacuum) to 2.2 min (48 atoms, 99 k-points, cell with vacuum) on 16 vCPUs (AMD EPYC), summing to 9.1 min.", "r²SCAN single point with band energies, 4 runs (cell with vacuum): from 21 s (24 atoms, 35 k-points, bands at 37 k-points) to 89 s (72 atoms, 20 k-points, bands at 16 k-points) on 16 vCPUs (AMD EPYC), summing to 3.0 min.", "r²SCAN single point with band energies (4 atoms, 135 k-points, bands at 1 k-point): 6 s on 4 vCPUs (AMD EPYC).", "HSE06 single point with band energies (4 atoms, 135 k-points, bands at 2 k-points): 9 s on 16 vCPUs (AMD EPYC).", "HSE06 single point, 4 runs (cell with vacuum): from 17 s (16 atoms, 12 k-points) to 99 s (48 atoms, 6 k-points) on 16 vCPUs (AMD EPYC), summing to 2.9 min.", "Together these used 7.0 vCPU-hours.", "These runs were for 6 cuts of its faces together."]}}